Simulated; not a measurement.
{"formula": "Ni2FeTe3", "space_group": "P2_1/m", "property": "electric field gradients and quadrupole couplings", "method": {"name": "r²SCAN+rVV10", "program": "our DFT code", "known_error": "In our tests on 74 crystals, none a known magnet or with a U, 83 quadrupole couplings lay typically 10% from the measured ones, but small ones can be far off, and in four salts with nearly degenerate d orbitals Fe's Mössbauer splittings were mostly 1.6 to 3 times too large."}, "notes": ["The gradients are for atoms at rest. Vzz is the tensor's principal value of largest size. A coupling is the size of eQVzz/h, for the isotope's tabulated quadrupole moment Q (Stone, IAEA, INDC(NDS)-0833, 2021). A site's number counts its element's sites in the structure's order.", "Spin–orbit coupling is left out, which can move the gradients at and beside Te. In our tests it moved some heavy elements' by next to nothing, and Bi's in Bi₂Se₃ by over half.", "The gradients are those of the magnetic state, whose order, uneven filling of the orbitals or slight distortion can give a site a gradient or an asymmetry that the structure's symmetry forbids. Where it makes a site's atoms differ, the largest is given. An NQR line leaves out the hyperfine field of that order, which would split it.", "The remaining notes are on the crystal's structure and ground state.", "r²SCAN+rVV10 can give a metal moments that are too large, or that the real one lacks, and can choose the wrong order."], "caution": "Some of these results are doubtful; see the notes after them.", "structure": {"cell": {"a": 7.379, "b": 3.683, "c": 9.783, "beta": 106.97}, "sites": [["Ni", "2e", 0.0409, 0.25, 0.4277], ["Ni", "2e", 0.604, 0.25, 0.0934], ["Fe", "2e", 0.2071, 0.25, 0.7068], ["Te", "2e", 0.5729, 0.25, 0.8308], ["Te", "2e", 0.7264, 0.25, 0.4929], ["Te", "2e", 0.9553, 0.25, 0.1641]], "relaxed_in": "r²SCAN+rVV10", "starting_structure": "a calculated one from the Alexandria database"}, "values": {"sites": {"Ni1": {"Vzz_1e21_V_per_m2": 2.57, "asymmetry": 0.02, "Vzz_axis": "at 67° to its shortest bond (to Te)", "isotope": "61Ni", "quadrupole_coupling_size_MHz": 10.1, "highest_NQR_line_MHz": 5.03}, "Ni2": {"Vzz_1e21_V_per_m2": 2.09, "asymmetry": 0.14, "Vzz_axis": "at 64° to its shortest bond (to Te)", "isotope": "61Ni", "quadrupole_coupling_size_MHz": 8.18, "highest_NQR_line_MHz": 4.1}, "Fe": {"Vzz_1e21_V_per_m2": -2.98, "asymmetry": 0.3}, "Te1": {"Vzz_1e21_V_per_m2": -16.7, "asymmetry": 0.07}, "Te2": {"Vzz_1e21_V_per_m2": -10.7, "asymmetry": 0.1}, "Te3": {"Vzz_1e21_V_per_m2": -13.8, "asymmetry": 0.22}}}, "ground_state": {"method": "r²SCAN+rVV10", "program": "our DFT code", "energy_above_hull_meV_per_atom": 54, "magnetic_order": "ferromagnetic"}, "notes_on_the_results": {"notes": ["By Löwdin's projections, Ni1's d orbitals hold 8.93 electrons, and dxy + dx²−y² − (dxz + dyz)/2 − dz² is +0.04, with z along the axis of Vzz; Ni2's d orbitals hold 8.92 electrons, and dxy + dx²−y² − (dxz + dyz)/2 − dz² is +0.06, with z along the axis of Vzz. These counts move charge from anions to cations, so they compare only between sites with like neighbours, and to about 0.03 electron. A positive imbalance makes Vzz more positive, but uneven p orbitals, which aren't counted, often outweigh it.", "The gradient at Ni1 and Ni2 is less sure than the known error says. In our repeats of gradients over 0.3 × 10²¹ V/m² that passed our other checks, our DFT code's and VASP's sizes differed by over a quarter at 17 of 48 sites of Ni and 12 of 44 of Ir, against 4% of all others.", "At Fe, Te1, Te2 and Te3, a coarser mesh of k-points may change the gradient by up to a quarter, or by 0.04 × 10²¹ V/m² where it is small."]}, "run_times": {"this_property": ["Our DFT code, r²SCAN+rVV10 single point with electric field gradients, 2 runs (12 atoms, spin-polarised): 80 s (336 k-points) and 2.3 min (770 k-points) on 16 vCPUs (AMD EPYC).", "Our DFT code, r²SCAN+rVV10 single point (12 atoms, 336 k-points, spin-polarised): 95 s on 16 vCPUs (AMD EPYC).", "Together these used 83 vCPU-minutes."]}}